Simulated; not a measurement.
{"formula": "Sr3YCoO6", "space_group": "R-3c", "property": "band gap", "method": {"name": "HSE06, without phonons or spin–orbit coupling, but for the values that name the coupling", "program": "dft", "known_error": "In our tests on eight compounds of Cr, Fe, Co or Ni without moments, HSE06's gap was always wider than the measured one, by 0.5 to 2.3 eV, about as much as it lay above plain r²SCAN's."}, "notes": ["If this gap lies between the filled and the empty d levels of Co, HSE06 may overstate it, since in pyrite it sets such levels over 1 eV farther apart than GW does (Zhang and Jiang, 2021, Front. Chem. 9, 747972).", "HSE06's band edges were sought on its k-mesh, at points where the ground state's bands lie at or near their edges, and where its own levels pointed to a narrower gap. So a place that symmetry doesn't fix is usually taken from those bands, and is only rough.", "Coordinates of k are in the reciprocal axes of the conventional cell."], "structure": {"cell": {"a": 9.689, "c": 11.137}, "sites": [["Sr", "18e", 0.3689, 0, 0.25], ["Y", "6a", 0, 0, 0.25], ["Co", "6b", 0, 0, 0], ["O", "36f", 0.0214, 0.1736, 0.393]], "relaxed_in": "r²SCAN+U (U = 2.3 eV on Co)", "starting_structure": "a guess, made by putting other elements into another crystal's structure, and relaxing or resizing it with learned potentials"}, "values": {"band_gap_eV": 4.33, "gap_type": "indirect", "valence_top_at": "Γ", "conduction_bottom_at": "near k = (0.38, 0, 0.67)", "least_direct_gap_eV": 4.38, "least_direct_gap_at": "Γ", "band_gap_with_spin_orbit_eV": 4.32}, "ground_state": {"method": "r²SCAN+U", "program": "dft", "energy_above_hull_meV_per_atom": 0, "band_gap_eV": 2.98, "magnetic_order": "none"}, "notes_on_the_results": {"notes": ["The gap with spin–orbit coupling is HSE06's, less the 0.01 eV that the coupling takes from the gap in r²SCAN on this structure."]}, "run_times": {"this_property": ["HSE06 single point with band energies (22 atoms, 32 k-points, bands at 1 k-point): 18 s on 16 vCPUs (AMD EPYC).", "r²SCAN single point, 2 runs (22 atoms): 8 s (32 k-points) and 18 s (128 k-points) on 4 vCPUs (AMD EPYC).", "r²SCAN single point with band energies (22 atoms, 32 k-points, bands at 43 k-points): 10 s on 16 vCPUs (AMD EPYC).", "r²SCAN single point with band energies (22 atoms, 32 k-points, bands at 15 k-points): 12 s on 4 vCPUs (AMD EPYC).", "r²SCAN+SOC single point with band energies (22 atoms, 32 k-points, with a search for the band edges over many further k-points): 15 s on 16 vCPUs (AMD EPYC).", "Together these used 14 vCPU-minutes.", "Of these, the runs added for a hybrid functional (methods run: HSE06) used 4.8 vCPU-minutes.", "Of these, the runs added for a study of the band edges with spin–orbit coupling (methods run: r²SCAN, r²SCAN+SOC) used 9.2 vCPU-minutes.", "A calculation may also rest on runs that weren't added for it."]}}